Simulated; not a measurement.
{"formula": "Ti2InC", "space_group": "P6_3/mmc", "property": "the elastic constants, and the bulk, shear and Young's moduli", "method": {"name": "small strains, starting from the crystal as relaxed in MS2", "program": "VASP 6.6.1", "run_in": "MS2", "as_run": ["VASP strained the relaxed crystal, in MS2."], "in_general": "The cell is strained slightly along each independent direction, its atoms are relaxed, and the elastic constants are read from the stresses, in the ground state's own method and magnetic order. The moduli are Hill's means for a dense polycrystal at 0 K. They say how a perfect crystal gives at first, and nothing of when it yields or breaks. Our DFT code, VASP or ABINIT gives the forces and stresses, and our own scripts fit the constants to them. Outside our DFT code they also relax the atoms, and they correct VASP's stress for its cutoff."}, "notes": ["VASP strained the relaxed crystal, in MS2."], "structure": {"cell": {"a": 3.121, "c": 14.07}, "sites": [["Ti", "4f", "1/3", "2/3", 0.579], ["In", "2c", "1/3", "2/3", 0.25], ["C", "2a", 0, 0, 0]], "relaxed_in": "MS2", "starting_structure": "a calculated one from the Materials Project"}, "values": {"bulk_modulus_in_GPa": 141, "shear_modulus_in_GPa": 108, "Young's_modulus_in_GPa": 258}, "notes_on_the_results": {"notes": ["Elastic constants in GPa (atoms relaxed under strains of about 2%, x along a and y in the plane of a and b): C₁₁ = 310, C₁₂ = 71.5, C₁₃ = 60.9, C₃₃ = 269, C₄₄ = 95.0.", "A polycrystal, by Hill's mean: bulk modulus 141 GPa, shear modulus 108 GPa, Young's modulus 258 GPa, Poisson's ratio 0.20."]}, "run_times": {"this_calculation": ["The learned potential PET-OMat, finite-difference Hessian to precondition DFT's relaxation, 4 runs (8 atoms): 10 to 11 s each on 4 vCPUs (AMD EPYC), summing to 43 s.", "VASP, MS2 relaxation in a fixed cell for the elastic constants, 2 runs (8 atoms, 2,420 k-points, 3 steps): 18 to 19 min each on 16 vCPUs (AMD EPYC).", "VASP, MS2 relaxation in a fixed cell for the elastic constants, 2 runs (8 atoms, 2,420 k-points): 31 min (4 steps) and 50 min (6 steps) on 32 vCPUs.", "Together these used 53 vCPU-hours."]}}